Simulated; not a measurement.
{"formula": "Ba3InBi3", "space_group": "Pnma", "property": "relaxed structure and formation energy", "method": {"name": "r²SCAN+rVV10", "program": "dft"}, "notes": ["A learned potential took the relaxation's first steps, and DFT finished it. No distortion of lower symmetry was looked for, except any that an order of spins or orbitals brings, so the crystal may be unstable against one.", "The values with spin–orbit coupling rest on a further run, with no atom moved. All the others leave it out.", "The hull is built from a list of measured and predicted phases of these elements, in the same method. Most of those were relaxed by a learned potential and then loosely by DFT, which in a few left the potential's cell as it was.", "Without spin–orbit coupling, which lowers free atoms of Tl, Pb, Bi and Po, the cohesive energy is too high.", "A label such as Ba1 counts that element's sites, in the structure's order.", "The formation energy is relative to bcc Ba, fcc In and rhombohedral Bi.", "Our list of phases has no other structure of this formula, so none was compared.", "Its band edges weren't searched for again with spin–orbit coupling, so its gap with that may be too wide. Its two gaps alone don't show whether spin–orbit coupling has inverted the bands."], "caution": "Some of these results are doubtful; see the notes after them.", "structure": {"cell": {"a": 14.591, "b": 5.017, "c": 15.573}, "sites": [["Ba", "4c", 0.0637, 0.25, 0.1128], ["Ba", "4c", 0.2743, 0.25, 0.2822], ["Ba", "4c", 0.3575, 0.25, 0.9931], ["In", "4c", 0.0668, 0.25, 0.7016], ["Bi", "4c", 0.0381, 0.25, 0.3494], ["Bi", "4c", 0.1074, 0.25, 0.89], ["Bi", "4c", 0.25, 0.25, 0.6152]], "relaxed_in": "r²SCAN+rVV10", "before_relaxation": {"source": "a guess, made by putting other elements into another crystal's structure, and relaxing or resizing it with learned potentials", "space_group": "Pnma", "cell": {"a": 14.712, "b": 5.056, "c": 15.68}, "sites": [["Ba", "4c", 0.0634, 0.25, 0.1125], ["Ba", "4c", 0.2744, 0.25, 0.2843], ["Ba", "4c", 0.3576, 0.25, 0.995], ["In", "4c", 0.068, 0.25, 0.7017], ["Bi", "4c", 0.0361, 0.25, 0.3487], ["Bi", "4c", 0.1079, 0.25, 0.8898], ["Bi", "4c", 0.249, 0.25, 0.615]]}}, "values": {"formation_energy_eV_per_atom": -0.997, "energy_above_hull_meV_per_atom": 0, "cohesive_energy_eV_per_atom": 3.42, "band_gap_eV": 0.0, "states_at_fermi_level_per_eV_per_atom": 0.01, "unenhanced_sommerfeld_coefficient_mJ_per_K2_per_mol_of_atoms": 0.02, "density_g_per_cm3": 6.72, "volume_Å3_per_atom": 40.71, "magnetic_order": "none", "formation_energy_with_spin_orbit_eV_per_atom": -0.994, "band_gap_with_spin_orbit_eV": 0.14, "dimensions_of_bonding": 3, "is_polar": false, "nearest_neighbours_Å": {"In–Bi": 2.99, "Ba–Bi": 3.48}, "neighbours": {"Ba1": "6 Bi (1 at 3.53, 2 at 3.54 and 3 at 3.70 Å) and 1 Ba at 4.05 Å", "Ba2": "5 Bi (2 at 3.48, 1 at 3.60 and 2 at 3.63 Å), 2 In at 3.64 Å and 5 Ba at 4.05 to 4.66 Å [1 more Bi at 4.36 Å]", "Ba3": "6 Bi at 3.52 to 3.99 Å, 3 In (2 at 4.25 and 1 at 4.30 Å) and 4 Ba (2 at 4.56, 1 at 4.66 and 1 at 4.67 Å)", "In": "4 Bi (2 at 2.99 and 2 at 3.04 Å) and 2 Ba at 3.64 Å", "Bi1": "2 In at 3.04 Å (111° apart) and 5 Ba (2 at 3.60, 2 at 3.69 and 1 at 3.70 Å) [1 more Ba at 4.36 Å]", "Bi2": "1 In at 2.99 Å and 6 Ba (5 at 3.48 to 3.54 and 1 at 3.99 Å)", "Bi3": "1 In at 2.99 Å and 6 Ba (2 at 3.52, 2 at 3.63 and 2 at 3.70 Å)"}, "lowest_mixture_of_other_formulas": [{"formula": "Ba5In2Bi6", "space_group": "Pbam", "share_of_atoms": 0.619, "formation_energy_eV_per_atom": -0.927, "structure_is_by_analogy": true}, {"formula": "Ba5Bi4", "space_group": "Cmce", "share_of_atoms": 0.321, "formation_energy_eV_per_atom": -1.187, "structure_is_by_analogy": true}, {"formula": "BaIn4", "space_group": "I4/mmm", "share_of_atoms": 0.059, "formation_energy_eV_per_atom": -0.516, "structure_is_from": "the Materials Project"}], "energy_above_that_mixture_meV_per_atom": -11}, "notes_on_the_results": {"notes": ["The states at the Fermi level are averaged over about 0.1 eV. The mesh of k-points doesn't resolve so few, so they and the Sommerfeld coefficient are only rough.", "The relaxed crystal is itself among the listed phases, one built by analogy with a form of Ba₃InAs₃.", "No moments survive from a start with parallel spins.", "Any gap is under 0.05 eV, as the valence and conduction bands touch or nearly do. They are at most 0.04 eV apart.", "Its bands, in r²SCAN+rVV10, touch or overlap only slightly, and that functional can close a real gap."], "on_the_method": {"known_error": "On compounds with a large volume per atom in our tests, it missed measured formation enthalpies by 0.06 eV per atom and volumes by 1.7% on average. Its competing phases and elements may have used any of our builds. Put on one zero, their energies agreed within 0.13 meV per atom in nine of ten, but about one magnetic run in fifty ended in another state."}}, "run_times": {"relaxation_and_ground_state": ["The learned potential PET-MAD, first guess at the structure, which DFT may not use (28 atoms): 10 s on 4 vCPUs (Intel Xeon).", "r²SCAN+rVV10 single point, 3 runs (28 atoms): from 18 s (32 k-points, light settings) to 41 s (32 k-points, spin-polarised, light settings) on 16 vCPUs (Intel Xeon), summing to 80 s.", "r²SCAN+rVV10 relaxation, 2 runs (28 atoms): 16 s (90 k-points, 2 steps) and 55 s (40 k-points, 7 steps) on 16 vCPUs.", "r²SCAN+rVV10 single point with band energies, 2 runs (28 atoms, 40 k-points): 23 s (bands at 4 k-points) and 39 s (bands at 74 k-points) on 16 vCPUs.", "r²SCAN+rVV10 single point with density of states (28 atoms, 24 k-points, 192-point k-mesh for the density of states): 2.2 min on 16 vCPUs (Intel Xeon).", "r²SCAN+rVV10+SOC single point with density of states (28 atoms, 24 k-points, 192-point k-mesh for the density of states): 47 min on 16 vCPUs (Intel Xeon).", "r²SCAN+rVV10+SOC single point with band energies (28 atoms, 24 k-points, bands at 9 k-points): 2.2 min on 16 vCPUs (Intel Xeon).", "Together these used 15 vCPU-hours."]}}